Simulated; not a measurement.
{"title": "On amorphous ZrF₄, one Zr atom takes 2 hfac in exchange for the surface's halide", "sort": "ligand exchange", "process": "A model of a step in thermal atomic layer etching. Materials and reagents are varied systematically, so this pair needn't be a known or workable etch.", "surface": "amorphous ZrF₄. The reacting atom is one of the top Zr atoms, chosen for its low coordination. It starts with 6 F as neighbours, of which 1 F is terminal.", "notation": "Each energy is that of its equation's right side less the left, so it's negative where energy is released. What isn't in square brackets is a gas. hfac is hexafluoroacetylacetonate.", "series": [{"series": "On fluorides and fluorinated surfaces, a metal atom takes 2 hfac in exchange for the surface's halide", "what_changes": "the surface", "here": "amorphous ZrF₄"}, {"series": "On surfaces of ZrF₄, a metal atom takes 2 hfac in exchange for the surface's halide", "what_changes": "the face or the site", "here": "amorphous ZrF₄"}, {"series": "On amorphous ZrF₄, one Zr atom takes 2 of an anionic ligand in exchange for the surface's halide", "what_changes": "the ligand", "here": "hfac"}, {"series": "On amorphous ZrF₄, one Zr atom takes one hfac after another", "what_changes": "their number", "here": 2}], "method": {"slab": "The slab is the lowest of 16 melts that were quenched within about 25 ps by the learned potential PET-MAD with D3(BJ). Both its sides were relaxed in r²SCAN+rVV10 before its lowest atoms were held. For this record DFT relaxed all but the 29 held atoms of the slab's 105 (Zr₂₁F₈₄), in a periodic cell of 11.80 by 11.80 Å at 90° (1.39 nm²) that is 32.5 Å high.", "dft": "Plane-wave PAW DFT in our DFT code, with a cutoff of 570 eV (around which the plane waves fade out), the Γ point alone, Gaussian smearing of 0.02 eV and a dipole correction. Each gas is one molecule in a box, at the same cutoff. Structures were converged on r²SCAN+rVV10's own forces, to 0.03 eV/Å unless a doubt says otherwise, by our optimiser, in which a learned potential only chooses the next point. Each energy is then a single point with a search for lower electronic states, magnetic ones included. The values in HSE06-D3(BJ), rev-vdW-DF2, RPBE and ωB97M-V are such single points on r²SCAN+rVV10's structures, and not those methods' own minima or saddles. RPBE has no dispersion term, so can put a state that dispersion binds, as it does a large adsorbed molecule, far too high.", "search": "Each changed surface was searched with the potential PET-MAD-S 1.6, learned from r²SCAN without spin, with D3(BJ) added, in 144 to 480 relaxations from random starts, short hot dynamics, ligands placed anew and hops of anions. Only forms in which every ligand is whole and bonded to the reacting atom, and no other metal atom has moved by over 1.6 Å, were counted. Those counts include a deeper search, from new starts and with more moves of anions, for the surface with 2 hfac on its Zr atom and 2 F fewer and the surface without its Zr atom and 4 F. More starts were then made from these states' forms and their relatives' (with other ligands, or more or fewer, on this slab or a like one), and most were first relaxed and ranked with a second learned potential. Such a start led DFT to the given form of [the surface with 1 hfac on its Zr atom and 1 F fewer]. This record's counts and times leave out that ranking, and the starts that weren't kept. Molecules' shapes and spins were searched with the learned potential OrbMol-v2. DFT relaxed the lowest one or few of each, and its own lowest is given. A lower form may exist."}, "known_errors": ["This sort missed our check against the temperatures at which chlorosilanes and TiCl₄ begin to etch fluoride powders, which tests only an order. Over 17 cases, the energy of an atom's whole removal from one flat face in r²SCAN+rVV10 put 28 of 38 like pairs (74%) in the measured order, where the mark was 75% and chance gives 50%. Those cases rest on seven slabs, and no other ligand or sort of surface was tested.", "Those repeats were made without any deeper search. On halides, slabs with 1.5 to 2.1 times the atoms changed 12 cases' energies by 0.076 eV on average (2.1% of their mean size), and by at most 0.22. VASP, on the same structures and where it found the same total moments, changed 26 cases' energies by 0.035 eV on average (1.3% of their mean size), and by at most 0.18. A finer k-mesh changed 24 cases' energies by 0.007 eV on average (0.2% of their mean size), and by at most 0.08.", "With two or more ligands on the atom, one search alone can miss a far lower form. ", "Molecules and crystals passed our check of the changes between like cases, against measured or tabulated enthalpies, which include the vibrations that these energies lack. r²SCAN+rVV10's mean errors, with their shares of the enthalpies' mean size, were 0.17 eV (5%) for 19 sublimations of halides, 0.10 eV (9%) for 13 gaseous dimers and adducts, 0.31 eV (33%) for 9 gas reactions that each exchange two to four F for Cl (half of it from InF₃ alone) and 0.33 eV (35%) for 4 reactions that form gaseous acetylacetonates. In the first two groups its values mostly lie above the enthalpies. On r²SCAN+rVV10's structures the four shares were 4, 8, 50 and 52% in HSE06-D3(BJ); 11, 10, 39 and 46% in rev-vdW-DF2; 43, 42, 41 and 53% in RPBE; 4, 5, 35 and 24% in ωB97M-V.", "Energies are electronic ones, extrapolated to no smearing, with no zero-point, thermal or entropy terms and no spin–orbit coupling. They hold for this slab and coverage, and the slab's size wasn't varied for this case.", "These are differences between minima. No barrier was calculated, nor any decomposition of the ligands, and each gas is the one written molecule, though some would condense or form larger ones."], "doubts": ["An amorphous surface has many unlike sites, and this is one site of one small model.", "Some of these results are doubtful; see the notes after them."], "values": [{"quantity": "energy to take up the last ligand from its acid", "definition": "[the surface with 1 hfac on its Zr atom and 1 F fewer] + Hhfac → [the surface with 2 hfac on its Zr atom and 2 F fewer] + HF", "eV": {"r²SCAN+rVV10": -0.52, "HSE06-D3(BJ)": -0.2, "rev-vdW-DF2": -0.13, "RPBE": 1.55, "ωB97M-V": -0.57}, "agreement": "The 4 methods with dispersion agree on the sign, and span 0.44 eV, or 85% of r²SCAN+rVV10's value. RPBE, without dispersion, has the opposite sign to r²SCAN+rVV10."}, {"quantity": "energy for the atom to leave with its ligands", "definition": "[the surface with 2 hfac on its Zr atom and 2 F fewer] → [the surface without its Zr atom and 4 F] + ZrF₂(hfac)₂", "eV": {"r²SCAN+rVV10": 3.44, "HSE06-D3(BJ)": 2.93, "rev-vdW-DF2": 2.49, "ωB97M-V": 3.44}}, {"quantity": "energy for the atom to leave as its plain halide", "definition": "[the starting surface] → [the surface without its Zr atom and 4 F] + ZrF₄", "eV": {"r²SCAN+rVV10": 2.97, "HSE06-D3(BJ)": 2.73, "rev-vdW-DF2": 2.39, "ωB97M-V": 2.97}}, {"quantity": "energy of the whole removal from this site", "definition": "[the starting surface] + 2 Hhfac → [the surface without its Zr atom and 4 F] + ZrF₂(hfac)₂ + 2 HF", "eV": {"r²SCAN+rVV10": 2.56, "HSE06-D3(BJ)": 2.38, "rev-vdW-DF2": 2.18, "ωB97M-V": 2.46}}], "states": {"about": "All of these are r²SCAN+rVV10's, unless a key names another method. An atom's number is its place in the cell, and a bonded neighbour is any atom within about 1.3 times the sum of the covalent radii. A slab's gap and edges are those of the whole thin slab at its k-points, surface states and underside included, so they aren't the material's own. Where a molecule has no bound empty level, its LUMO is a state of its box. The dipole is the whole cell's, and is positive where its positive end is on top. Numbers differ from state to state. Positions are those of the reacting atom, its ligands and their bonded neighbours, or of the atoms around a vacancy, with the vacuum along +z.", "each": [{"state": "the starting surface", "formula": "Zr₂₁F₈₄", "bonded_neighbours_Å": {"Zr91": "F26 1.87, F61 2.02, F31 2.03, F56 2.04, F35 2.05, F71 2.12"}, "bonds_that_tie_it_to_the_surface_Å": {"Zr91": [2.02, 2.03, 2.04, 2.05, 2.12]}, "bader_charges_e": {"Zr91": 2.89}, "gap_eV": {"r²SCAN+rVV10": 5.57, "HSE06-D3(BJ)": 7.06}, "band_edges_from_the_vacuum_eV": {"r²SCAN+rVV10": {"highest_filled": -10.66, "lowest_empty": -5.09}, "HSE06-D3(BJ)": {"highest_filled": -11.84, "lowest_empty": -4.78}}, "dipole_e_Å": -0.31, "positions_Å": "F26 0.28 5.49 17.56; F31 -1.58 5.10 15.17; F35 2.39 5.20 15.39; F56 0.40 7.38 15.39; F61 0.55 3.36 15.47; F71 0.56 5.50 13.59; Zr91 0.37 5.36 15.69"}, {"state": "the surface with 1 hfac on its Zr atom and 1 F fewer", "formula": "Zr₂₁C₅HO₂F₈₉", "other_starts_relaxed_by_dft_lie_higher_by_eV": [0.07, 0.09, 0.1, 0.12], "bonded_neighbours_Å": {"Zr90": "F60 2.03, F55 2.05, F30 2.06, F70 2.09, F34 2.11, O105 2.11, O117 2.13"}, "bonds_that_tie_it_to_the_surface_Å": {"Zr90": [2.03, 2.05, 2.06, 2.09, 2.11]}, "ligands'_bonds_to_metal_atoms_Å": ["hfac: O105–Zr90 2.11, O117–Zr90 2.13"], "rise_from_its_starting_place_Å": 0.0, "bader_charges_e": {"Zr90": 2.88, "O105": -1.21, "O117": -1.2, "sum over the ligands": -0.62}, "gap_eV": {"r²SCAN+rVV10": 3.57, "HSE06-D3(BJ)": 4.42}, "dipole_e_Å": 0.37}, {"state": "the surface with 2 hfac on its Zr atom and 2 F fewer", "formula": "Zr₂₁C₁₀H₂O₄F₉₄", "other_starts_relaxed_by_dft_lie_higher_by_eV": [0.0, 0.13, 0.31], "bonded_neighbours_Å": {"Zr89": "F69 2.09, F29 2.10, F33 2.13, F54 2.15, F59 2.25, O118 2.11, O116 2.13, O130 2.17"}, "bonds_that_tie_it_to_the_surface_Å": {"Zr89": [2.09, 2.1, 2.13, 2.15, 2.25]}, "ligands'_bonds_to_metal_atoms_Å": ["hfac: O104–Zr103 2.06, O116–Zr89 2.13", "hfac: O118–Zr89 2.11, O130–Zr89 2.17"], "rise_from_its_starting_place_Å": -0.04, "bader_charges_e": {"Zr89": 2.89, "O104": -1.22, "O116": -1.23, "O118": -1.2, "O130": -1.2, "sum over the ligands": -1.27}, "gap_eV": {"r²SCAN+rVV10": 2.85, "HSE06-D3(BJ)": 3.69}, "band_edges_from_the_vacuum_eV": {"r²SCAN+rVV10": {"highest_filled": -7.66, "lowest_empty": -4.8}, "HSE06-D3(BJ)": {"highest_filled": -8.18, "lowest_empty": -4.49}}, "dipole_e_Å": 0.68, "positions_Å": "F29 -1.52 4.88 15.06; F33 2.41 5.13 14.85; F54 0.62 7.39 15.23; F59 0.68 3.35 14.54; F69 0.40 5.66 13.59; Zr89 0.45 5.29 15.65; Zr103 1.53 1.51 14.57; O104 1.58 1.32 16.63; C105 1.02 1.00 17.71; C106 1.57 -0.25 18.41; F107 2.21 -1.05 17.56; F108 0.60 -0.94 19.01; F109 2.44 0.14 19.36; C110 0.02 1.73 18.35; C111 -0.38 3.00 17.94; C112 -1.50 3.69 18.74; F113 -2.09 2.87 19.62; F114 -0.95 4.71 19.44; F115 -2.42 4.18 17.93; O116 0.12 3.68 17.01; H117 -0.44 1.30 19.22; O118 1.78 5.87 17.18; C119 1.77 6.81 18.03; C120 3.16 7.11 18.61; F121 3.68 6.03 19.18; F122 3.96 7.51 17.62; F123 3.11 8.09 19.53; C124 0.67 7.53 18.44; C125 -0.59 7.23 17.91; C126 -1.83 7.95 18.43; F127 -1.52 8.88 19.35; F128 -2.67 7.07 19.00; F129 -2.48 8.56 17.43; O130 -0.84 6.37 17.02; H131 0.77 8.31 19.17"}, {"state": "Hhfac", "formula": "C₅H₂O₂F₆", "bonded_neighbours_Å": {"H1": "O14 1.01"}, "bader_charges_e": {"H1": 0.65, "O14": -1.16}}, {"state": "HF", "formula": "HF", "bonded_neighbours_Å": {"H1": "F2 0.92"}, "bader_charges_e": {"H1": 0.72, "F2": -0.72}}, {"state": "the surface without its Zr atom and 4 F", "formula": "Zr₂₀F₈₀", "other_starts_relaxed_by_dft_lie_higher_by_eV": [0.04, 0.15, 0.18, 0.2], "bonded_neighbours_Å": {"F26": "Zr81 1.88", "F67": "Zr86 2.07, Zr82 2.27", "Zr81": "F26 1.88, F5 2.03, F22 2.06, F23 2.13, F55 2.13, F24 2.14, F15 2.39", "Zr82": "8 F at 1.87 to 2.27", "Zr86": "8 F at 2.04 to 2.71", "F34": "Zr90 1.88", "Zr100": "F20 1.88, F30 1.91, F47 2.07, F39 2.08, F45 2.10, F68 2.21", "Zr91": "F40 1.86, F33 2.06, F15 2.08, F19 2.12, F18 2.14, F1 2.26, F58 2.27"}, "gap_eV": {"r²SCAN+rVV10": 5.75, "HSE06-D3(BJ)": 7.24}, "dipole_e_Å": -0.05, "positions_Å": "F26 10.08 4.78 15.34; F34 16.35 15.96 15.55; F67 12.20 6.80 13.77; Zr81 9.21 3.91 13.92; Zr82 11.97 9.03 14.14; Zr86 11.76 6.28 11.81; Zr91 7.92 8.02 14.15; Zr100 13.15 12.91 14.83"}, {"state": "ZrF₂(hfac)₂", "formula": "ZrC₁₀H₂O₄F₁₄", "bonded_neighbours_Å": {"Zr1": "F3 1.90, F2 1.90, O16 2.12, O18 2.12, O4 2.22, O30 2.22"}, "bader_charges_e": {"Zr1": 2.78, "F2": -0.69, "F3": -0.69, "O4": -1.22, "O16": -1.22, "O18": -1.22, "O30": -1.22}, "homo_lumo_gap_eV": {"r²SCAN+rVV10": 3.31, "HSE06-D3(BJ)": 4.14}, "positions_Å": "Zr1 11.01 10.94 8.13; F2 10.39 11.40 6.39; F3 12.82 10.41 7.86; O4 8.96 11.22 8.95; C5 8.18 10.42 9.53; C6 7.02 11.11 10.26; F7 7.51 11.89 11.23; F8 6.18 10.23 10.82; F9 6.33 11.87 9.41; C10 8.29 9.03 9.57; C11 9.33 8.39 8.90; C12 9.39 6.86 8.86; F13 9.35 6.44 7.59; F14 8.37 6.30 9.52; F15 10.53 6.44 9.41; O16 10.29 8.95 8.29; H17 7.55 8.44 10.07; O18 11.27 12.94 8.75; C19 11.21 13.55 9.86; C20 11.26 15.08 9.71; F21 10.25 15.50 8.96; F22 12.41 15.44 9.12; F23 11.19 15.70 10.90; C24 11.11 12.98 11.11; C25 11.15 11.59 11.25; C26 11.05 10.97 12.66; F27 10.99 11.89 13.62; F28 12.10 10.18 12.89; F29 9.94 10.22 12.72; O30 11.26 10.75 10.33; H31 11.04 13.61 11.98"}, {"state": "ZrF₄", "formula": "ZrF₄", "bonded_neighbours_Å": {"Zr1": "F5 1.90, F3 1.90, F2 1.90, F4 1.90"}, "bader_charges_e": {"Zr1": 2.75, "F5": -0.69}}]}, "notes_on_the_results": {"doubts": ["In the surface with 2 hfac on its Zr atom and 2 F fewer the ligands come within 2.6 Å of their periodic images, so its energy is that of a crowded layer."]}, "run_times": ["r²SCAN+rVV10 relaxation in our DFT code, with the learned potential PET-MAD choosing the steps, 20 runs (100 to 131 atoms): 66 to 658 s each on 16 vCPUs (AMD EPYC, AMD EPYC 9755, Intel Xeon).", "r²SCAN+rVV10 single point in our DFT code, with a search for lower electronic states, 20 runs (100 to 131 atoms): 83 to 688 s each on 16 vCPUs (AMD EPYC, AMD EPYC 9755, Intel Xeon).", "search for low forms with the learned potential PET-MAD and D3(BJ), 8 runs (100 to 131 atoms): 1,504 to 5,534 s each on 16 vCPUs (AMD EPYC, Intel Xeon).", "rev-vdW-DF2 single point in our DFT code, with a search for lower electronic states, 5 runs (100 to 131 atoms): 82 to 153 s each on 16 vCPUs (AMD EPYC, AMD EPYC 9755, Intel Xeon, Intel Xeon 6975P-C).", "RPBE single point in our DFT code, with a search for lower electronic states, 5 runs (100 to 131 atoms): 38 to 117 s each on 16 vCPUs (AMD EPYC, AMD EPYC 9755, Intel Xeon).", "HSE06-D3(BJ) single point in our DFT code, with a search for lower electronic states, 5 runs (100 to 131 atoms): 17 to 23 s each on one H100.", "ωB97M-V single point in our DFT code, with a search for lower electronic states, 5 runs (100 to 131 atoms): 43 to 83 s each on one H100.", "search for a molecule's low forms with the learned potential OrbMol-v2, 4 runs (2 to 31 atoms): 13 to 507 s each on 8 vCPUs (AMD EPYC, Intel Xeon).", "r²SCAN+rVV10 relaxation of a molecule in our DFT code, with the learned potential OrbMol-v2 choosing the steps, 4 runs (2 to 31 atoms): 12 to 50 s each on 16 vCPUs (AMD EPYC).", "r²SCAN+rVV10 single point of a molecule in our DFT code, with a search for lower electronic states, 2 runs (15 to 31 atoms): 29 to 82 s each on 16 vCPUs (AMD EPYC).", "rev-vdW-DF2 single point of a molecule in our DFT code, with a search for lower electronic states, 2 runs (15 to 31 atoms): 20 to 40 s each on 16 vCPUs (AMD EPYC).", "RPBE single point of a molecule in our DFT code, with a search for lower electronic states, 2 runs (15 to 31 atoms): 13 to 26 s each on 16 vCPUs (AMD EPYC).", "HSE06-D3(BJ) single point of a molecule in our DFT code, with a search for lower electronic states, 2 runs (5 to 15 atoms): 12 to 19 s each on one H200.", "ωB97M-V single point of a molecule in our DFT code, with a search for lower electronic states, 2 runs (5 to 15 atoms): 14 to 22 s each on one H200.", "r²SCAN+rVV10 single point of a molecule in our DFT code, with a search for lower electronic states, 2 runs (2 to 5 atoms): 32 to 44 s each on 8 vCPUs (AMD EPYC).", "rev-vdW-DF2 single point of a molecule in our DFT code, with a search for lower electronic states, 2 runs (2 to 5 atoms): 18 to 20 s each on 8 vCPUs (AMD EPYC).", "RPBE single point of a molecule in our DFT code, with a search for lower electronic states, 2 runs (2 to 5 atoms): 9 to 12 s each on 8 vCPUs (AMD EPYC).", "HSE06-D3(BJ) single point of a molecule in our DFT code, with a search for lower electronic states (2 atoms): 19 s on 8 vCPUs (AMD EPYC).", "ωB97M-V single point of a molecule in our DFT code, with a search for lower electronic states (2 atoms): 66 s on 8 vCPUs (AMD EPYC).", "HSE06-D3(BJ) single point of a molecule in our DFT code, with a search for lower electronic states (31 atoms): 16 s on one H100.", "ωB97M-V single point of a molecule in our DFT code, with a search for lower electronic states (31 atoms): 42 s on one H100."]}